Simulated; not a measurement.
{"formula": "BaLaAgSe3", "space_group": "Pnma", "property": "effective masses", "method": {"name": "r²SCAN+rVV10 without spin–orbit coupling or phonons, as the bare bands' conductivity masses, averaged over each edge's carriers at 300 K", "program": "The DFT code and BoltzTraP2 26.3.1", "known_error": "In our tests against HSE06 with spin–orbit coupling, r²SCAN's mean masses were 8% off for the electrons of 12 semiconductors and 13% off for the holes of nine, which were mostly too light."}, "notes": ["A carrier's mass is the harmonic mean over directions.", "The distance to the next band is the least at one k-point, among the states within 0.1 eV of the edge.", "Coordinates of k are in the reciprocal axes of the conventional cell.", "The remaining notes are on the crystal's structure and ground state.", "r²SCAN+rVV10 puts Cu's and Ag's filled d levels too high, so such a compound's gap is typically 0.6 to 1.1 eV too narrow, and can close."], "caution": "Some of these results are doubtful; see the notes after them.", "values": {"electron_mass_mₑ": 1.0, "electron_masses_by_direction_mₑ": {"along b": 0.58, "along a": 1.3, "along c": 2.2}, "electron_density_of_states_mass_mₑ": 1.5, "effective_density_of_conduction_states_at_300_K_per_cm3": 4.8e+19, "conduction_bottom_at": "Γ", "distance_to_the_next_conduction_band_eV": 0.0, "hole_mass_mₑ": 0.89, "hole_masses_by_direction_mₑ": {"along c": 0.53, "along b": 1.2, "along a": 1.4}, "hole_density_of_states_mass_mₑ": 0.86, "effective_density_of_valence_states_at_300_K_per_cm3": 2e+19, "valence_top_at": "Γ", "distance_to_the_next_valence_band_eV": 0.12}, "structure": {"cell": {"a": 11.856, "b": 4.519, "c": 12.429}, "sites": [["Ag", "4c", 0.2461, 0.25, 0.2159], ["Ba", "4c", 0.3122, 0.25, 0.5029], ["La", "4c", 0.4896, 0.25, 0.8145], ["Se", "4c", 0.0386, 0.25, 0.1455], ["Se", "4c", 0.2233, 0.25, 0.815], ["Se", "4c", 0.3996, 0.25, 0.0595]], "relaxed_in": "r²SCAN+rVV10", "starting_structure": "a calculated one from the Open Quantum Materials Database"}, "ground_state": {"method": "r²SCAN+rVV10", "program": "dft", "energy_above_hull_meV_per_atom": 26, "magnetic_order": "none"}, "notes_on_the_results": {"notes": ["With spin–orbit coupling the conduction bottom is at a point near k = (0, 0, 0.17), so the electrons' masses may differ from these.", "The remaining notes are on the crystal's structure and ground state.", "The crystal lies 26 meV per atom above another structure of this formula, one built by analogy with a form of BaYAgSe₃, in space group Cmcm."]}, "run_times": {"this_property": ["r²SCAN+rVV10 single point with band energies, 6 runs (24 atoms, 20 k-points): from 22 s (bands at 24 k-points) to 3.2 min (bands at 320 k-points) on 16 vCPUs (Intel Xeon), summing to 11 min.", "r²SCAN+rVV10 single point with band energies (24 atoms, 20 k-points, bands at 1 k-point): 41 s on 4 vCPUs (Intel Xeon).", "BoltzTraP2, band interpolation and Boltzmann transport (24 atoms, 10 bands, 428 irreducible k-points): 7 s on 4 vCPUs (AMD EPYC).", "Together these used 2.9 vCPU-hours."]}}